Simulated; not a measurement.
{"formula": "SrIr2Ge2", "space_group": "I4/mmm", "property": "band gap", "method": {"name": "HSE06, without phonons or spin–orbit coupling", "program": "dft", "known_error": "In our tests HSE06 closed several narrow gaps, of up to 0.3 eV, and an optical one of 0.75 eV. A zero can also be false where the real crystal has a lower symmetry."}, "structure": {"cell": {"a": 4.199, "c": 10.795}, "sites": [["Sr", "2a", 0, 0, 0], ["Ir", "4d", 0, 0.5, 0.25], ["Ge", "4e", 0, 0, 0.3687]], "relaxed_in": "r²SCAN", "starting_structure": "a calculated one from the Materials Project"}, "values": {"band_gap_eV": 0.0, "band_gap_with_spin_orbit_eV": null}, "ground_state": {"method": "r²SCAN", "program": "dft", "energy_above_hull_meV_per_atom": 0, "band_gap_eV": 0.0, "band_gap_with_spin_orbit_eV": 0.0, "magnetic_order": "none"}, "notes_on_the_results": {"notes": ["HSE06 with spin–orbit coupling wasn't run, since so plain a metal would have no gap with it either."]}, "run_times": {"this_property": ["HSE06 single point with band energies (5 atoms, 147 k-points, bands at 7 k-points): 30 s on 16 vCPUs (AMD EPYC)."]}}